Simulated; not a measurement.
{"formula": "Pm2Be2GeO7", "space_group": "P-42_1m", "property": "band gap", "method": {"name": "HSE06, without phonons or spin–orbit coupling", "program": "our DFT code"}, "notes": ["Real 4f levels can lie within the gap, and absorb light below it.", "Coordinates of k are in the reciprocal axes of the conventional cell.", "The remaining notes are on the crystal's structure and ground state.", "Pm is calculated as trivalent, with its 4f electrons held in the core, so their moment and levels are left out. Its PAW file is pslibrary's, regenerated with an added f projector that was set by agreement with VASP."], "structure": {"cell": {"a": 7.54, "c": 4.871}, "sites": [["Pm", "4e", 0.1591, 0.6591, 0.4956], ["Be", "4e", 0.3662, 0.8662, 0.0421], ["Ge", "2a", 0, 0, 0], ["O", "2c", 0, 0.5, 0.8266], ["O", "4e", 0.3581, 0.8581, 0.7186], ["O", "8f", 0.0783, 0.1727, 0.7934]], "relaxed_in": "r²SCAN", "starting_structure": "a guess, made by putting other elements into another crystal's structure, and relaxing or resizing it with learned potentials"}, "values": {"band_gap_eV": 6.28, "gap_type": "direct", "valence_top_at": "Γ", "conduction_bottom_at": "Γ", "least_direct_gap_eV": 6.28}, "ground_state": {"method": "r²SCAN", "program": "our DFT code", "energy_above_hull_meV_per_atom": 0, "band_gap_eV": 5.22, "magnetic_order_without_4f_moments": "none"}, "notes_on_the_results": {"notes": ["The valence bands are as high at a point near k = (0.32, 0.28, 0.5), to within 0.01 eV."], "on_the_method": {"known_error": "In our tests on 19 crystals other than halides to which it gave over 6 eV, HSE06 missed the measured gap, mostly an edge of absorption, by 0.65 eV on average, and was usually too narrow."}}, "run_times": {"this_property": ["Our DFT code, HSE06 single point with band energies (24 atoms, 36 k-points, bands at 5 k-points): 82 s on 16 vCPUs (AMD EPYC)."]}}